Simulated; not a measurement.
{"formula": "Ag2CuRhO4", "space_group": "P2/m", "property": "a calculation that gave no result", "of": {"calculation": "magnetocrystalline anisotropy", "settings": {"functional": "r2SCAN", "self-consistent": false}}, "method": {"name": "magnetocrystalline anisotropy, for the crystal as relaxed in r²SCAN+U (U = 3 eV on Cu)", "program": "dft"}, "notes": ["The remaining notes are on the crystal's structure and ground state.", "r²SCAN+U can choose the wrong magnetic order, or give one to a crystal that really has none."], "caution": "The crystal's structure or ground state is in some doubt; see the notes after the results.", "structure": {"cell": {"a": 5.439, "b": 2.992, "c": 6.519, "beta": 108.62}, "sites": [["Ag", "1a", 0, 0, 0], ["Ag", "1e", 0.5, 0.5, 0], ["Cu", "1f", 0, 0.5, 0.5], ["Rh", "1g", 0.5, 0, 0.5], ["O", "2m", 0.1135, 0, 0.349], ["O", "2n", 0.4485, 0.5, 0.6784]], "relaxed_in": "r²SCAN+U (U = 3 eV on Cu)", "starting_structure": "a calculated one, made by putting other elements into a structure from the Materials Project or the Crystallography Open Database and relaxing it with the learned potential PET-OMat"}, "ground_state": {"method": "r²SCAN+U", "program": "dft", "energy_above_hull_meV_per_atom": 0, "magnetic_order": "ferrimagnetic", "kind_of_order_is_decided_in_this_method": false}, "notes_on_the_results": {"notes": ["The anisotropy is not settled, since the spins' response to spin–orbit coupling comes out unstable. An unstable response may be the method's fault, or the calculated collinear order may be no minimum.", "The remaining notes are on the crystal's structure and ground state.", "The magnetic order is undecided, since the lowest states are too close to rank with confidence.", "The crystal comes out as a metal with its U, which suits insulators: a U favours moments, and an order of charges or orbitals that would open a gap can be missed.", "The ground state leaves out spin–orbit coupling, which is strong on Rh, and can change or remove the moments, and with them the order and any gap."]}, "run_times": {"this_calculation": ["r²SCAN single point with force-theorem magnetic anisotropy, stopped by an error, 3 runs (8 atoms, 378 k-points, spin-polarised): 30 to 77 s each on 16 vCPUs (AMD EPYC), summing to 2.5 min."]}}